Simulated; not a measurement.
{"material": "amorphous Sc₀.₇La₀.₃O₁.₅ on 4H-SiC", "family": "amorphous insulators on GaN and silicon carbide", "design": {"channel": "4H-SiC", "host": "Sc", "guest": "La", "share": 0.3, "nitrogen": 0}, "what": "one cell of amorphous Sc₀.₇La₀.₃O₁.₅", "formula": "La12Sc28O60", "method": "Quenched from the melt with the learned potential PET-MAD, which also gave the vibrations, and relaxed with its cell in r²SCAN (our DFT code). The gap with vibrations is from one snapshot, so its difference from the gap at rest is noisy. A gap is at Γ. It passes over one filled level for every 20 anions, and up to as many empty ones that are spread over fewer than ten atoms. Our DFT code is version 0.2.0, and VASP is version 6.6.1, in our patched build r10. PET-MAD gives forces in two ways, as the gradient of its energy and by a quicker direct prediction, which needn't agree with it. This cell was quenched with the gradient, and the glasses in the method's own check against measurements with the direct forces. The optical permittivity is from r²SCAN in VASP.", "check_against_measurements": {"summary": "Barriers for holes were compared with 18 photoemission values from three groups, mostly of simple oxides on GaN. A change of insulator within one group's values was 0.63 eV off, against 1.03 eV for predicting no change, but among the metal oxides alone it was hardly better than predicting no change. Barriers for electrons failed the same check (1.6 eV off, no better than no change), and oxynitrides, the interface's own dipole and the other properties are unchecked.", "properties": {"barrier for holes": {"bar": "missed, with an error in a change of 0.63 eV, where 0.5 was allowed and predicting no change gives 1.03", "least_change_taken_as_resolved": "0.65 eV"}}, "failed": {"barrier for electrons": "an error in a change of 1.63 eV, against a bar of 0.50 and 1.60 for predicting no change"}}, "known_limit": "Against 12 measured cases on GaN and SiC, ten of this method's conduction edges were within about 0.8 eV, as often high as low. MgO's was about 3 eV too low, and that of an oxide of Al and Ti 1.5 eV too high. So a change in the barrier for electrons between insulators was no better than predicting none.", "caveats": ["By our own rule, a cell is partly crystallised if its cations' strongest Bragg peak is over half a perfect crystal's. Glassy ones have 0.15 to 0.4 of it, and some lie between.", "The hybrid's gaps of these glasses can miss those of real films by about 2 eV either way. Silica's is 9.9 eV against a measured 8.9 (Afanas'ev and Stesmans, 2000), and MgO's barriers on GaN are 2.3 eV for holes and 0.1 for electrons, against a measured 1.2 and 2.8 (Supardan and colleagues, 2019)."], "quench_ps": 13.8, "partly_crystallised": false, "density_g_cm3": 4.517, "optical_permittivity_zz": 4.05, "gap_ev": {"r2scan": 4.189, "hse06": 5.247, "dielectric_dependent_pbe0": 5.965, "dielectric_dependent_pbe0_with_vibrations": 5.484}, "cations": {"La": {"anions_around": 6.5, "median_bond_angstrom": 2.44}, "Sc": {"anions_around": 5.536, "median_bond_angstrom": 2.096}}, "largest_force_left_ev_angstrom": 0.354, "structure_from_learned_potential": {"lattice_angstrom": [[11.274, 0.0, 0.0], [0.0, 11.274, 0.0], [0.0, 0.0, 11.274]], "sites_fractional": [["O", 0.9282, 0.9022, 0.1019], ["Sc", 0.3526, 0.0182, 0.1382], ["O", 0.4616, 0.3394, 0.9778], ["O", 0.4734, 0.4891, 0.5273], ["Sc", 0.0199, 0.7588, 0.4916], ["Sc", 0.5712, 0.9627, 0.9784], ["O", 0.2998, 0.2723, 0.7502], ["Sc", 0.5042, 0.2889, 0.153], ["O", 0.6586, 0.6546, 0.6257], ["O", 0.983, 0.1085, 0.466], ["La", 0.839, 0.3206, 0.2541], ["O", 0.0343, 0.2534, 0.6605], ["Sc", 0.0734, 0.2594, 0.4831], ["O", 0.5712, 0.3451, 0.7522], ["O", 0.2124, 0.8868, 0.4721], ["La", 0.0319, 0.7002, 0.835], ["La", 0.8304, 0.7907, 0.2404], ["Sc", 0.176, 0.7402, 0.2039], ["O", 0.0156, 0.1286, 0.0336], ["Sc", 0.8575, 0.0496, 0.0627], ["O", 0.2177, 0.3416, 0.0012], ["O", 0.3167, 0.6807, 0.5279], ["Sc", 0.8542, 0.2737, 0.6548], ["La", 0.1255, 0.009, 0.3423], ["O", 0.4283, 0.8562, 0.6152], ["O", 0.9024, 0.5494, 0.9354], ["O", 0.8334, 0.4632, 0.6417], ["O", 0.2152, 0.3986, 0.4536], ["O", 0.7448, 0.9271, 0.3933], ["Sc", 0.6983, 0.7901, 0.5153], ["Sc", 0.3528, 0.2129, 0.9041], ["O", 0.9878, 0.9375, 0.8181], ["La", 0.7176, 0.5449, 0.0551], ["O", 0.4999, 0.0932, 0.8534], ["O", 0.7123, 0.4537, 0.3827], ["O", 0.2719, 0.15, 0.224], ["O", 0.4245, 0.8646, 0.0436], ["O", 0.2487, 0.8069, 0.8379], ["O", 0.8319, 0.7453, 0.7848], ["Sc", 0.0975, 0.468, 0.3415], ["Sc", 0.4023, 0.7446, 0.8921], ["La", 0.0289, 0.3537, 0.8714], ["La", 0.6558, 0.2364, 0.8992], ["O", 0.4003, 0.6062, 0.7541], ["O", 0.6214, 0.6598, 0.1901], ["O", 0.0952, 0.7131, 0.0431], ["Sc", 0.4807, 0.6547, 0.6028], ["O", 0.043, 0.799, 0.315], ["Sc", 0.2998, 0.4808, 0.0811], ["Sc", 0.2495, 0.8386, 0.6534], ["O", 0.2035, 0.0127, 0.6956], ["O", 0.44, 0.9383, 0.2902], ["O", 0.8411, 0.7047, 0.4498], ["O", 0.546, 0.7359, 0.4295], ["O", 0.1143, 0.5144, 0.7969], ["O", 0.3802, 0.4074, 0.2183], ["O", 0.2626, 0.0923, 0.9951], ["Sc", 0.4795, 0.4744, 0.8459], ["La", 0.5672, 0.3023, 0.5506], ["O", 0.513, 0.115, 0.1027], ["O", 0.2318, 0.1636, 0.4717], ["O", 0.5444, 0.8508, 0.8416], ["La", 0.5261, 0.5386, 0.3381], ["O", 0.0453, 0.5804, 0.4667], ["O", 0.2054, 0.9148, 0.1694], ["Sc", 0.3737, 0.8151, 0.4209], ["O", 0.4029, 0.5878, 0.9896], ["La", 0.6126, 0.0551, 0.2956], ["Sc", 0.8119, 0.9242, 0.7785], ["O", 0.8792, 0.581, 0.197], ["Sc", 0.1319, 0.2345, 0.1167], ["O", 0.6347, 0.5496, 0.8731], ["O", 0.9444, 0.9066, 0.5729], ["O", 0.1086, 0.2838, 0.2895], ["Sc", 0.3066, 0.2735, 0.3451], ["O", 0.7459, 0.2054, 0.5149], ["O", 0.6904, 0.9327, 0.6333], ["Sc", 0.851, 0.5232, 0.4764], ["O", 0.8546, 0.0912, 0.6932], ["Sc", 0.8184, 0.0368, 0.5203], ["O", 0.7398, 0.0222, 0.9224], ["O", 0.1625, 0.5464, 0.1914], ["O", 0.3514, 0.7137, 0.2658], ["O", 0.4737, 0.1158, 0.5978], ["O", 0.1104, 0.7251, 0.6464], ["Sc", 0.0255, 0.0364, 0.669], ["Sc", 0.0058, 0.5513, 0.0851], ["Sc", 0.528, 0.9734, 0.7019], ["La", 0.1231, 0.9417, 0.9741], ["O", 0.7887, 0.1309, 0.2036], ["La", 0.2152, 0.5311, 0.6186], ["O", 0.6656, 0.3553, 0.121], ["O", 0.9887, 0.3701, 0.0959], ["O", 0.8327, 0.2971, 0.8289], ["O", 0.9484, 0.3789, 0.4219], ["Sc", 0.5026, 0.7938, 0.1876], ["Sc", 0.3038, 0.1427, 0.6323], ["O", 0.4952, 0.247, 0.338], ["Sc", 0.7581, 0.5883, 0.7521], ["O", 0.6477, 0.9034, 0.1437]]}, "structure_after_r2scan": {"lattice_angstrom": [[11.337, 0.43, 0.417], [0.43, 11.251, -0.411], [0.417, -0.411, 11.247]], "sites_fractional": [["O", 0.9338, 0.9815, 0.0951], ["Sc", 0.3407, 0.9982, 0.1452], ["O", 0.4926, 0.3166, 0.9696], ["O", 0.44, 0.4696, 0.5112], ["Sc", 0.0144, 0.7757, 0.4896], ["Sc", 0.573, 0.946, 0.9765], ["O", 0.2917, 0.22, 0.7896], ["Sc", 0.5499, 0.2641, 0.1407], ["O", 0.675, 0.6555, 0.6109], ["O", 0.9784, 0.11, 0.4983], ["La", 0.8254, 0.2937, 0.2961], ["O", 0.0026, 0.2668, 0.679], ["Sc", 0.058, 0.2714, 0.4869], ["O", 0.6305, 0.3648, 0.726], ["O", 0.2101, 0.855, 0.4418], ["La", 0.9991, 0.6376, 0.7982], ["La", 0.862, 0.8204, 0.1821], ["Sc", 0.1987, 0.7357, 0.2736], ["O", 0.0101, 0.194, 0.011], ["Sc", 0.8565, 0.1112, 0.0004], ["O", 0.2318, 0.3294, 0.0265], ["O", 0.3494, 0.7064, 0.5717], ["Sc", 0.8265, 0.3335, 0.7405], ["La", 0.1098, 0.0145, 0.3402], ["O", 0.3857, 0.9352, 0.5957], ["O", 0.9745, 0.4887, 0.936], ["O", 0.844, 0.5086, 0.7056], ["O", 0.1805, 0.3878, 0.394], ["O", 0.759, 0.9147, 0.3831], ["Sc", 0.7124, 0.7884, 0.4948], ["Sc", 0.3543, 0.181, 0.9448], ["O", 0.9516, 0.0091, 0.8386], ["La", 0.7737, 0.4902, 0.0525], ["O", 0.4759, 0.0481, 0.8568], ["O", 0.6953, 0.4405, 0.4407], ["O", 0.2541, 0.1471, 0.2404], ["O", 0.4343, 0.8435, 0.0389], ["O", 0.2634, 0.8115, 0.8266], ["O", 0.818, 0.7617, 0.8154], ["Sc", 0.0571, 0.4906, 0.3241], ["Sc", 0.4028, 0.7323, 0.8904], ["La", 0.107, 0.3256, 0.8478], ["La", 0.6231, 0.1831, 0.8186], ["O", 0.487, 0.604, 0.7602], ["O", 0.6266, 0.6327, 0.1722], ["O", 0.0341, 0.7301, 0.9975], ["Sc", 0.5048, 0.6186, 0.5851], ["O", 0.0177, 0.8318, 0.3178], ["Sc", 0.3188, 0.4651, 0.0906], ["Sc", 0.232, 0.844, 0.6559], ["O", 0.1683, 0.0216, 0.6831], ["O", 0.4452, 0.927, 0.2909], ["O", 0.8681, 0.6829, 0.4739], ["O", 0.5577, 0.732, 0.4405], ["O", 0.1464, 0.4833, 0.7292], ["O", 0.4052, 0.3877, 0.2151], ["O", 0.2465, 0.0701, 0.0144], ["Sc", 0.5208, 0.4704, 0.8667], ["La", 0.5716, 0.2925, 0.531], ["O", 0.4875, 0.0956, 0.0912], ["O", 0.2409, 0.1941, 0.498], ["O", 0.5573, 0.8189, 0.824], ["La", 0.5389, 0.5256, 0.3099], ["O", 0.1215, 0.6334, 0.4061], ["O", 0.2078, 0.8873, 0.1735], ["Sc", 0.3917, 0.8245, 0.4296], ["O", 0.3898, 0.572, 0.9758], ["La", 0.62, 0.0396, 0.2818], ["Sc", 0.8181, 0.9238, 0.7654], ["O", 0.8924, 0.6163, 0.1725], ["Sc", 0.1095, 0.2408, 0.1377], ["O", 0.6547, 0.556, 0.9139], ["O", 0.9253, 0.9212, 0.6026], ["O", 0.0224, 0.2062, 0.3005], ["Sc", 0.3222, 0.2648, 0.3446], ["O", 0.7297, 0.1685, 0.4222], ["O", 0.6886, 0.9273, 0.6288], ["Sc", 0.8121, 0.5306, 0.5348], ["O", 0.7958, 0.1496, 0.6781], ["Sc", 0.8084, 0.0444, 0.5187], ["O", 0.7191, 0.0202, 0.9052], ["O", 0.181, 0.5725, 0.1751], ["O", 0.3795, 0.6966, 0.2832], ["O", 0.5025, 0.131, 0.6359], ["O", 0.1007, 0.7292, 0.6397], ["Sc", 0.9996, 0.078, 0.6769], ["Sc", 0.0381, 0.5734, 0.0746], ["Sc", 0.5184, 0.9535, 0.6987], ["La", 0.1078, 0.9285, 0.97], ["O", 0.7238, 0.161, 0.1458], ["La", 0.2292, 0.5416, 0.5568], ["O", 0.664, 0.3878, 0.1862], ["O", 0.011, 0.4027, 0.1764], ["O", 0.7937, 0.2869, 0.9036], ["O", 0.9453, 0.4139, 0.448], ["Sc", 0.5164, 0.7754, 0.1756], ["Sc", 0.3115, 0.116, 0.635], ["O", 0.5009, 0.2232, 0.3355], ["Sc", 0.6799, 0.6683, 0.7866], ["O", 0.6521, 0.8808, 0.1246]]}, "run_times": ["r²SCAN and HSE06 on the channel's crystal in our DFT code (8 atoms): 8 s on 16 vCPUs (Intel Xeon).", "melt and quench of the insulator on the channel with PET-MAD, 10 runs (280 atoms): 699 to 2,310 s each on 16 vCPUs (AMD EPYC, Intel Xeon).", "r²SCAN relaxation of the stack in our DFT code, 10 runs (376 atoms): 178 to 380 s each on 16 vCPUs (AMD EPYC, Intel Xeon).", "melt, quench and vibrations of the glass with PET-MAD, on its energy's gradient, 6 runs (100 atoms): 1,749 to 1,962 s each on 4 vCPUs (Intel Xeon).", "r²SCAN relaxation of the glass in our DFT code, 6 runs (100 atoms): 109 to 480 s each on 16 vCPUs (AMD EPYC).", "levels of the glass in our DFT code, once with HSE06 and twice with dielectric-dependent PBE0, 6 runs (100 atoms): 213 to 398 s each on 16 vCPUs (AMD EPYC, Intel Xeon)."]}